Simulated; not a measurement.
{"formula": "SrCoIrAs2", "space_group": "I-4m2", "property": "Bader charges", "method": {"name": "r²SCAN, with Bader's analysis of the density", "program": "our DFT code", "known_error": "In our tests on over 100 crystals, our DFT code's and VASP's mean charges of an element differed by 0.01 e in the median, and by about 0.3 e at most, in perchlorates, where our DFT code's match a calculation with all the electrons."}, "notes": ["A Bader charge is not an oxidation state: in a salt it's usually smaller, and in an alloy it also counts how the atoms share the space.", "Our own script averages the atoms' charges, and gives any maximum of the density on a bond between two like atoms of a non-metal or metalloid to those atoms.", "Electrons between the atoms, as in an electride, count as an atom's unless the density has a maximum there.", "The values leave out spin–orbit coupling.", "The remaining notes are on the crystal's structure and ground state.", "r²SCAN puts the magnetic metals Cr, Fe and Co too low in energy beside many of their compounds, so one that has been made can seem unstable, most of all where that element is among its competing phases.", "r²SCAN can give a metal moments that are too large, or that the real one lacks, and can choose the wrong order."], "values": {"mean_charges_e": {"Sr": 1.44, "Co": 0.25, "Ir": -0.71, "As": -0.49}, "mean_basin_volumes_Å3": {"Sr": 18.9, "Co": 13.0, "Ir": 21.6, "As": 22.0}}, "structure": {"cell": {"a": 4.084, "c": 11.694}, "sites": [["Sr", "2a", 0, 0, 0], ["Co", "2c", 0, 0.5, 0.25], ["Ir", "2d", 0, 0.5, 0.75], ["As", "4e", 0, 0, 0.3584]], "relaxed_in": "r²SCAN", "starting_structure": "a calculated one from the Alexandria database"}, "ground_state": {"method": "r²SCAN", "program": "our DFT code", "energy_above_hull_meV_per_atom": 50, "magnetic_order": "antiferromagnetic"}, "run_times": {"this_property": ["Our DFT code, r²SCAN single point with Bader charges (10 atoms, 560 k-points, spin-polarised): 90 s on 16 vCPUs (AMD EPYC)."]}}